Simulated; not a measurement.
{"formula": "C20H20N10NiO2S4", "space_group": "P-1", "property": "spin–orbit splittings at the band edges", "method": {"name": "r²SCAN with spin–orbit coupling", "program": "dft", "known_error": "In our tests on 11 semiconductors with no atom heavier than tellurium, r²SCAN's split-off energies were typically 5% under the measured ones (in Carrier and Wei, arXiv:cond-mat/0403409), while its gaps are usually too narrow, and its spin splittings have had only one test against measurement (Sakano et al., arXiv:1205.3005)."}, "notes": ["The bands, and so the gap, were made self-consistent with spin–orbit coupling, with no atom moved.", "The crystal has an inversion, which with time reversal keeps every level twofold, so no band's spins are split.", "Coordinates of k are in the reciprocal axes of the conventional cell."], "caution": "The crystal's structure or ground state is in some doubt; see the notes after the results.", "values": {"r²SCAN_gap_without_the_coupling_eV": 1.66, "r²SCAN_gap_with_the_coupling_eV": 1.64, "valence_top_at": "zone-boundary point k = (0, 0.5, 0)", "conduction_bottom_at": "near k = (−0.5, 0.25, 0.42)", "valence_split_off_energy_eV": 0.15, "valence_spin_splitting_meV": 0, "valence_spin_splitting_coefficient_α_eV_Å": 0, "conduction_spin_splitting_meV": 0, "conduction_spin_splitting_coefficient_α_eV_Å": 0}, "structure": {"cell": {"a": 7.323, "b": 7.528, "c": 11.981, "alpha": 93.03, "beta": 106.89, "gamma": 112.65}, "sites": [["Ni", "1a", 0, 0, 0], ["C", "2i", 0.0312, 0.3918, 0.306], ["C", "2i", 0.0562, 0.7488, 0.6305], ["C", "2i", 0.0642, 0.6296, 0.8149], ["C", "2i", 0.0841, 0.3149, 0.4943], ["C", "2i", 0.2391, 0.9157, 0.6852], ["C", "2i", 0.2305, 0.5427, 0.3897], ["C", "2i", 0.2487, 0.7979, 0.8707], ["C", "2i", 0.2839, 0.1191, 0.2848], ["C", "2i", 0.3344, 0.9384, 0.8071], ["C", "2i", 0.4265, 0.3724, 0.1837], ["O", "2i", 0.0633, 0.239, 0.5809], ["N", "2i", 0.2508, 0.4844, 0.4992], ["N", "2i", 0.2955, 0.077, 0.3926], ["N", "2i", 0.3703, 0.6985, 0.3775], ["N", "2i", 0.4165, 0.2982, 0.2812], ["N", "2i", 0.4206, 0.4484, 0.8004], ["H", "2i", 0.0013, 0.4785, 0.1348], ["H", "2i", 0.1857, 0.9501, 0.4008], ["H", "2i", 0.3044, 0.0255, 0.6358], ["H", "2i", 0.3265, 0.8199, 0.9654], ["H", "2i", 0.3018, 0.3843, 0.721], ["H", "2i", 0.3287, 0.7218, 0.2926], ["H", "2i", 0.3746, 0.5628, 0.5772], ["H", "2i", 0.4126, 0.166, 0.4686], ["H", "2i", 0.3956, 0.3935, 0.8727], ["H", "2i", 0.4782, 0.0672, 0.8531], ["S", "2i", 0.1035, 0.9245, 0.1707], ["S", "2i", 0.266, 0.2772, 0.037]], "relaxed_in": "r²SCAN+rVV10", "starting_structure": "a measured one from the Crystallography Open Database"}, "ground_state": {"method": "r²SCAN+rVV10", "program": "dft", "energy_above_hull_meV_per_atom": 144, "magnetic_order": "none"}, "notes_on_the_results": {"notes": ["Without the coupling, the valence edge at the zone-boundary point k = (0, 0.5, 0) has three levels within 198 meV. With it, the second pair of levels there lies 164 meV lower than the first, and the third 280 meV lower. That fits one threefold level which the crystal field has split, with a split-off energy of 147 meV, though the levels' orbitals weren't examined.", "Without the coupling, the conduction edge isn't a threefold level that lies clear of the other bands, so it gets no split-off energy.", "The remaining notes are on the crystal's structure and ground state.", "In our tests on crystals of molecules, so narrow a gap in r²SCAN+rVV10 was typically 40 to 50% narrower than HSE06's."]}, "run_times": {"this_property": ["r²SCAN single point, 2 runs (57 atoms): 23 s (18 k-points) and 30 s (75 k-points) on 16 vCPUs (Intel Xeon).", "r²SCAN single point with band energies, 3 runs (57 atoms, 18 k-points): from 11 s (bands at 30 k-points) to 49 s (bands at 96 k-points) on 16 vCPUs, summing to 88 s.", "r²SCAN+SOC single point with band energies (57 atoms, 18 k-points, with a search for the band edges over many further k-points): 64 s on 16 vCPUs (Intel Xeon).", "Together these used 55 vCPU-minutes."]}}